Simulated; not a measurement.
{"material": "amorphous Sr₀.₆Hf₀.₄O₁.₄ on SiGe", "family": "amorphous insulators on silicon, germanium and other cubic channels", "design": {"channel": "SiGe", "host": "Sr", "guest": "Hf", "share": 0.4, "nitrogen": 0}, "what": "one cell of amorphous Sr₀.₆Hf₀.₄O₁.₄", "formula": "Hf17Sr25O59", "method": "Quenched from the melt with the learned potential PET-MAD, which also gave the vibrations, and relaxed with its cell in r²SCAN (our DFT code). The gap with vibrations is from one snapshot, so its difference from the gap at rest is noisy. A gap is at Γ. It passes over one filled level for every 20 anions, and up to as many empty ones that are spread over fewer than ten atoms. The optical permittivity is from r²SCAN in VASP.", "check_against_measurements": {"summary": "This method failed its check, against internal photoemission from one group on 12 channels and photoemission from seven groups on silicon. Between channels, a change in the insulator's conduction edge over the channel's valence edge was 0.68 eV off (root mean square), where 0.5 was allowed and predicting no change gives 0.70. A change of insulator was 0.69 eV off for electrons, against 0.64, and 0.87 for holes, against 0.92. Without silica, both were about twice as far off as predicting no change. Against internal photoemission, the conduction edges of insulators other than silica lay 0.5 eV too low on silicon, on average, and 0.5 eV too high on germanium. Barriers for holes were 0.7 eV too high on average, and Al₂O₃'s and HfO₂'s on silicon 0.9 to 2.3 eV too high. Nine of the alloy channels weren't compared, SiGe among them. The channel's gap, which the barrier for electrons subtracts, is unchecked, as are the density, the permittivity and the bonds.", "properties": {}}, "caveats": ["By our own rule, a cell is partly crystallised if its cations' strongest Bragg peak is over half a perfect crystal's. Glassy ones have 0.15 to 0.4 of it, and some lie between.", "The hybrid's gaps of these glasses can miss those of real films by about 2 eV either way. Silica's is 9.9 eV against a measured 8.9 (Afanas'ev and Stesmans, 2000)."], "quench_ps": 13.8, "partly_crystallised": false, "density_g_cm3": 6.143, "optical_permittivity_zz": 3.41, "gap_ev": {"r2scan": 3.545, "hse06": 4.491, "dielectric_dependent_pbe0": 5.605, "dielectric_dependent_pbe0_with_vibrations": 5.442}, "cations": {"Hf": {"anions_around": 5.412, "median_bond_angstrom": 2.055}, "Sr": {"anions_around": 6.16, "median_bond_angstrom": 2.552}}, "largest_force_left_ev_angstrom": 0.018, "structure_from_learned_potential": {"lattice_angstrom": [[11.876, 0.0, 0.0], [0.0, 11.876, 0.0], [0.0, 0.0, 11.876]], "sites_fractional": [["Hf", 0.3051, 0.7006, 0.7273], ["Hf", 0.9063, 0.47, 0.5959], ["O", 0.2894, 0.5744, 0.8464], ["Sr", 0.622, 0.8256, 0.8905], ["Sr", 0.9799, 0.7363, 0.7349], ["O", 0.811, 0.4758, 0.7539], ["O", 0.1716, 0.4293, 0.9884], ["Sr", 0.4427, 0.0992, 0.8054], ["O", 0.2585, 0.274, 0.5625], ["O", 0.9501, 0.4366, 0.4261], ["Hf", 0.2902, 0.6623, 0.2284], ["O", 0.1767, 0.799, 0.7104], ["O", 0.0595, 0.9054, 0.1816], ["Sr", 0.3716, 0.1955, 0.4097], ["Sr", 0.6109, 0.3322, 0.9011], ["Hf", 0.3523, 0.8344, 0.0141], ["Sr", 0.1366, 0.4494, 0.7696], ["Sr", 0.55, 0.5055, 0.1715], ["O", 0.0057, 0.1466, 0.3969], ["O", 0.974, 0.6803, 0.3544], ["Hf", 0.8761, 0.5835, 0.2546], ["O", 0.0317, 0.5681, 0.6375], ["O", 0.9231, 0.868, 0.5893], ["O", 0.5872, 0.9667, 0.7102], ["O", 0.0012, 0.2462, 0.1587], ["Sr", 0.1399, 0.5631, 0.463], ["O", 0.9214, 0.9095, 0.8635], ["O", 0.401, 0.788, 0.6099], ["Hf", 0.8294, 0.3003, 0.1439], ["O", 0.511, 0.8848, 0.0681], ["Sr", 0.2433, 0.9373, 0.5746], ["Sr", 0.7919, 0.9568, 0.7064], ["O", 0.4375, 0.4383, 0.0042], ["Sr", 0.4267, 0.3859, 0.6434], ["Sr", 0.8723, 0.2525, 0.7559], ["O", 0.6973, 0.3885, 0.089], ["O", 0.7106, 0.7352, 0.7283], ["O", 0.8056, 0.2739, 0.3153], ["O", 0.4344, 0.0111, 0.5019], ["Sr", 0.6647, 0.7646, 0.1613], ["Sr", 0.929, 0.0617, 0.2289], ["O", 0.522, 0.3052, 0.4616], ["O", 0.1235, 0.9471, 0.4229], ["O", 0.2681, 0.0729, 0.7236], ["Sr", 0.9814, 0.7954, 0.0329], ["Sr", 0.8503, 0.5196, 0.9695], ["O", 0.5907, 0.6415, 0.0164], ["O", 0.2954, 0.8395, 0.1725], ["O", 0.7166, 0.5904, 0.2964], ["Sr", 0.2243, 0.0417, 0.1474], ["Hf", 0.0661, 0.8269, 0.3244], ["O", 0.5597, 0.5206, 0.8079], ["Hf", 0.5221, 0.8957, 0.5768], ["Sr", 0.4306, 0.6344, 0.4687], ["O", 0.4041, 0.081, 0.2416], ["O", 0.9129, 0.9101, 0.3649], ["Sr", 0.4387, 0.8957, 0.3034], ["O", 0.4566, 0.6784, 0.2704], ["O", 0.4254, 0.7524, 0.8581], ["Hf", 0.05, 0.2368, 0.9937], ["O", 0.0741, 0.0658, 0.6283], ["O", 0.6053, 0.8357, 0.4486], ["O", 0.0074, 0.3215, 0.6173], ["O", 0.7859, 0.3325, 0.5624], ["O", 0.8987, 0.315, 0.9663], ["O", 0.2137, 0.2254, 0.0546], ["O", 0.8413, 0.1103, 0.5508], ["Hf", 0.6792, 0.5767, 0.6916], ["Sr", 0.637, 0.1816, 0.5692], ["Hf", 0.8413, 0.0311, 0.9686], ["Sr", 0.1357, 0.969, 0.8488], ["O", 0.2143, 0.7352, 0.3661], ["O", 0.3084, 0.985, 0.9654], ["O", 0.3445, 0.6462, 0.0565], ["O", 0.025, 0.6135, 0.9064], ["O", 0.2929, 0.3067, 0.7999], ["O", 0.1881, 0.7807, 0.9526], ["O", 0.8489, 0.6751, 0.122], ["O", 0.7636, 0.1029, 0.8455], ["O", 0.009, 0.0741, 0.0023], ["Hf", 0.9063, 0.2658, 0.4534], ["Hf", 0.4589, 0.5892, 0.927], ["Hf", 0.1694, 0.1987, 0.6782], ["Sr", 0.8, 0.7642, 0.4633], ["O", 0.2913, 0.5785, 0.6134], ["O", 0.0747, 0.2329, 0.8234], ["O", 0.4563, 0.2124, 0.9739], ["O", 0.7887, 0.5819, 0.5525], ["O", 0.9198, 0.4535, 0.164], ["O", 0.5529, 0.2516, 0.7288], ["Hf", 0.3217, 0.3173, 0.9618], ["Hf", 0.1764, 0.6109, 0.9831], ["O", 0.5655, 0.5405, 0.5745], ["Hf", 0.9753, 0.0072, 0.5026], ["Sr", 0.6726, 0.4358, 0.4317], ["Sr", 0.5462, 0.0882, 0.1038], ["Sr", 0.1235, 0.4137, 0.1953], ["O", 0.7604, 0.9035, 0.0374], ["O", 0.2755, 0.5115, 0.3052], ["O", 0.1328, 0.6243, 0.1459], ["O", 0.7808, 0.1387, 0.0989]]}, "structure_after_r2scan": {"lattice_angstrom": [[11.179, -0.126, 0.159], [-0.126, 12.086, 0.053], [0.159, 0.053, 12.345]], "sites_fractional": [["Hf", 0.3129, 0.7045, 0.7212], ["Hf", 0.9215, 0.4468, 0.5947], ["O", 0.2861, 0.5869, 0.8436], ["Sr", 0.6466, 0.8273, 0.8573], ["Sr", 0.9681, 0.7312, 0.7323], ["O", 0.8114, 0.4627, 0.7505], ["O", 0.1699, 0.4406, 0.9902], ["Sr", 0.4657, 0.0954, 0.812], ["O", 0.2548, 0.2651, 0.5713], ["O", 0.992, 0.4004, 0.4439], ["Hf", 0.2969, 0.6682, 0.2158], ["O", 0.1784, 0.8021, 0.7198], ["O", 0.0638, 0.9003, 0.1942], ["Sr", 0.3555, 0.194, 0.4126], ["Sr", 0.607, 0.3408, 0.9033], ["Hf", 0.3614, 0.8401, 0.0043], ["Sr", 0.1188, 0.469, 0.7838], ["Sr", 0.5304, 0.5056, 0.1679], ["O", 0.0177, 0.1367, 0.3795], ["O", 0.9746, 0.6744, 0.3542], ["Hf", 0.8719, 0.5911, 0.2469], ["O", 0.0358, 0.5685, 0.6297], ["O", 0.929, 0.876, 0.5939], ["O", 0.6211, 0.9683, 0.693], ["O", 0.9878, 0.2399, 0.1568], ["Sr", 0.1549, 0.5606, 0.4604], ["O", 0.89, 0.9058, 0.8764], ["O", 0.4093, 0.8041, 0.6114], ["Hf", 0.8155, 0.2996, 0.146], ["O", 0.535, 0.8912, 0.0212], ["Sr", 0.244, 0.9506, 0.5968], ["Sr", 0.8364, 0.0052, 0.7104], ["O", 0.4348, 0.4448, 0.9921], ["Sr", 0.4224, 0.3865, 0.6412], ["Sr", 0.8482, 0.2643, 0.7805], ["O", 0.6821, 0.3897, 0.0912], ["O", 0.7292, 0.7146, 0.711], ["O", 0.7928, 0.2717, 0.3132], ["O", 0.4463, 0.0212, 0.5047], ["Sr", 0.6474, 0.7677, 0.1479], ["Sr", 0.9036, 0.0435, 0.2293], ["O", 0.5125, 0.303, 0.4683], ["O", 0.1464, 0.9378, 0.4266], ["O", 0.269, 0.0803, 0.7389], ["Sr", 0.979, 0.806, 0.0425], ["Sr", 0.8298, 0.5279, 0.9798], ["O", 0.6133, 0.6361, 0.9955], ["O", 0.3123, 0.8436, 0.1607], ["O", 0.7067, 0.5791, 0.2972], ["Sr", 0.2175, 0.0432, 0.1428], ["Hf", 0.0711, 0.8233, 0.3299], ["O", 0.5527, 0.5165, 0.7967], ["Hf", 0.5395, 0.9052, 0.5691], ["Sr", 0.4572, 0.6556, 0.4599], ["O", 0.3948, 0.0784, 0.2456], ["O", 0.9152, 0.9, 0.3743], ["Sr", 0.3982, 0.9026, 0.3279], ["O", 0.4687, 0.6918, 0.2579], ["O", 0.4375, 0.7547, 0.8473], ["Hf", 0.0363, 0.2237, 0.9974], ["O", 0.0647, 0.076, 0.6217], ["O", 0.6041, 0.8225, 0.448], ["O", 0.0217, 0.329, 0.6768], ["O", 0.7989, 0.3158, 0.5565], ["O", 0.8911, 0.3204, 0.9726], ["O", 0.2059, 0.2313, 0.0508], ["O", 0.8356, 0.1019, 0.5178], ["Hf", 0.684, 0.5613, 0.6822], ["Sr", 0.6282, 0.1786, 0.5652], ["Hf", 0.8273, 0.0274, 0.9846], ["Sr", 0.136, 0.9733, 0.86], ["O", 0.2298, 0.734, 0.3566], ["O", 0.3146, 0.9915, 0.9702], ["O", 0.3545, 0.653, 0.0487], ["O", 0.0156, 0.6199, 0.908], ["O", 0.2638, 0.3166, 0.8015], ["O", 0.1871, 0.7877, 0.9571], ["O", 0.842, 0.6756, 0.1195], ["O", 0.732, 0.0964, 0.8709], ["O", 0.9999, 0.0601, 0.0268], ["Hf", 0.9032, 0.2492, 0.4325], ["Hf", 0.4661, 0.595, 0.917], ["Hf", 0.1599, 0.2049, 0.6929], ["Sr", 0.8066, 0.7517, 0.4832], ["O", 0.3026, 0.592, 0.6058], ["O", 0.0399, 0.1734, 0.8403], ["O", 0.4485, 0.22, 0.9643], ["O", 0.7995, 0.5559, 0.546], ["O", 0.9118, 0.4529, 0.1756], ["O", 0.5661, 0.2564, 0.7305], ["Hf", 0.3124, 0.326, 0.9536], ["Hf", 0.1728, 0.619, 0.9835], ["O", 0.5638, 0.5359, 0.5682], ["Hf", 0.9843, 0.0055, 0.4907], ["Sr", 0.6729, 0.429, 0.4315], ["Sr", 0.5322, 0.0881, 0.0923], ["Sr", 0.1246, 0.4117, 0.1863], ["O", 0.7887, 0.9155, 0.0952], ["O", 0.2944, 0.5124, 0.2769], ["O", 0.1272, 0.6298, 0.1424], ["O", 0.7587, 0.1438, 0.1028]]}, "run_times": ["r²SCAN and HSE06 on the channel's crystal in our DFT code (8 atoms): 40 s on 16 vCPUs (AMD EPYC).", "melt, quench and vibrations of the glass with PET-MAD, 6 runs (101 atoms): 1,459 to 1,551 s each on 4 vCPUs (AMD EPYC).", "r²SCAN relaxation of the glass in our DFT code, 6 runs (101 atoms): 190 to 636 s each on 16 vCPUs (AMD EPYC, Intel Xeon).", "levels of the glass in our DFT code, once with HSE06 and twice with dielectric-dependent PBE0, 6 runs (101 atoms): 449 to 887 s each on 16 vCPUs (AMD EPYC, Intel Xeon).", "melt and quench of the insulator on the channel with PET-MAD, 10 runs (224 atoms): 531 to 1,020 s each on 16 vCPUs (AMD EPYC, Intel Xeon).", "r²SCAN relaxation of the stack in our DFT code, 10 runs (224 atoms): 263 to 1,300 s each on 16 vCPUs (AMD EPYC, Intel Xeon)."]}